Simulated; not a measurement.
{"formula": "FrIrTeO6", "space_group": "Imma", "property": "electric field gradients and quadrupole couplings", "method": {"name": "r²SCAN", "program": "dft", "known_error": "These runs use the DFT code's usual PAW data, as the ground state did."}, "notes": ["The gradients are for atoms at rest. Vzz is the tensor's principal value of largest size. A coupling is the size of eQVzz/h, for the isotope's tabulated quadrupole moment Q (Stone, IAEA, INDC(NDS)-0833, 2021). A site's number counts its element's sites in the structure's order.", "Spin–orbit coupling is left out, which can move the gradients at and beside Ir and Te. In our tests it moved some heavy elements' by next to nothing, and Bi's in Bi₂Se₃ by over half.", "We haven't compared a gradient at Fr with measurement, so the known error doesn't cover it.", "The gradients are those of the magnetic state, whose order, uneven filling of the orbitals or slight distortion can give a site a gradient or an asymmetry that the structure's symmetry forbids. Where it makes a site's atoms differ, the largest is given. An NQR line leaves out the hyperfine field of that order, which would split it.", "The gradient at Ir depends on how its open d shell is filled, which spin–orbit coupling, left out here, can change. In our tests on four salts of Fe with nearly degenerate d orbitals, the splittings were mostly 1.6 to 3 times too large.", "The remaining notes are on the crystal's structure and ground state.", "Nearly all the compounds of Fr from which the hull is built are copies of like elements' compounds, so a missing competing phase is likelier than usual.", "The magnetic orders were compared without spin–orbit coupling, which is strong on Ir, and can change which is lowest.", "r²SCAN can choose the wrong magnetic order, or give one to a crystal that really has none."], "caution": "Some of these results are doubtful; see the notes after them.", "structure": {"cell": {"a": 7.15, "b": 7.293, "c": 10.173}, "sites": [["Fr", "4e", 0, 0.25, 0.6234], ["Ir", "4c", 0.25, 0.25, 0.25], ["Te", "4a", 0, 0, 0], ["O", "4e", 0, 0.25, 0.3149], ["O", "4e", 0, 0.25, 0.9315], ["O", "16j", 0.1964, 0.0505, 0.1244]], "relaxed_in": "r²SCAN", "starting_structure": "a guess, made by putting other elements into another crystal's structure, with its cell estimated from like compounds, by learned potentials and a fit to DFT's volumes"}, "values": {"sites": {"Fr": {"Vzz_1e21_V_per_m2": -5.19, "asymmetry": 0.82}, "Ir": {"Vzz_1e21_V_per_m2": -30.9, "asymmetry": 0.43, "Vzz_axis": "at 50° to its shortest bond (to O)", "isotope": "191Ir", "quadrupole_coupling_size_MHz": 609, "highest_NQR_line_MHz": 314}, "Te": {"Vzz_1e21_V_per_m2": 11.9, "asymmetry": 0.6}, "O1": {"Vzz_1e21_V_per_m2": 8.08, "asymmetry": 0.73, "isotope": "17O", "quadrupole_coupling_size_MHz": 5.0, "highest_NQR_line_MHz": 1.38}, "O2": {"Vzz_1e21_V_per_m2": 15.0, "asymmetry": 0.37, "isotope": "17O", "quadrupole_coupling_size_MHz": 9.26, "highest_NQR_line_MHz": 2.71}, "O3": {"Vzz_1e21_V_per_m2": 13.4, "asymmetry": 0.37, "isotope": "17O", "quadrupole_coupling_size_MHz": 8.31, "highest_NQR_line_MHz": 2.43}}}, "ground_state": {"method": "r²SCAN", "program": "dft", "energy_above_hull_meV_per_atom": 0, "magnetic_order": "antiferromagnetic"}, "notes_on_the_results": {"notes": ["By Löwdin's projections in the DFT code, Ir's d orbitals hold 6.71 electrons, and dxy + dx²−y² − (dxz + dyz)/2 − dz² is −0.36, with z along the axis of Vzz. These counts move charge from anions to cations, so they compare only between sites with like neighbours, and to about 0.03 electron. A positive imbalance makes Vzz more positive, but uneven p orbitals, which aren't counted, often outweigh it.", "The gradient at Ir is less sure than the known error says.", "Where the asymmetry is near 1, Vzz's sign and axis say little.", "The remaining notes are on the crystal's structure and ground state.", "Without a U, the gap in r²SCAN of a compound with moments on an open d shell can be several times too narrow.", "By the formula's charges, its Ir has four 5d electrons, and in an octahedron spin–orbit coupling usually leaves such an ion with no moment (J = 0). So the real crystal may well have no moments on Ir, and no order of them. In our tests K₂OsBr₆ and Ba₂YIrO₆ kept their moments even with the coupling, though both are really non-magnetic (Warzanowski et al., doi:10.1103/PhysRevB.108.125120, 2023; and Hammerath et al., arXiv:1707.06027, 2017).", "We don't give the band gap with spin–orbit coupling, which is in doubt."]}, "run_times": {"this_property": ["r²SCAN single point with electric field gradients (36 atoms, 96 k-points, spin-polarised): 75 s on 16 vCPUs (Intel Xeon).", "r²SCAN single point (36 atoms, 96 k-points, spin-polarised): 67 s on 16 vCPUs (Intel Xeon).", "Together these used 38 vCPU-minutes."]}}